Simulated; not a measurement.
{"formula": "CsErZnSe3", "space_group": "Cmcm", "property": "point defect", "of": {"defect": "Mn on Zn's site"}, "method": {"name": "HSE06 supercell at one k-point, with the atoms held where r²SCAN+rVV10 left them after a search in PBEsol, and corrected for its size", "program": "VASP 6.6.1, with our DFT code for the band gap and the permittivities, and pydefect 0.10.1 for the correction", "known_error": "Twelve levels of V to Ni in five semiconductors, none an oxide or halide, lay 0.2 eV too near the valence band on average and up to 0.75."}, "notes": ["Charges from +3 to −3 were calculated, in a supercell of 48 atoms whose images lie 10.0 Å apart. There, at one mean-value k-point, away from Γ, VASP relaxed 39 defect structures with PBEsol, and then, with r²SCAN+rVV10, the best at each charge that the defect held. A relaxation stops, often at its first step in the second functional, once it is predicted to gain under 4 meV more in the first or 8 meV in the second, and that gain is counted. One that runs out of steps may have up to 50 meV left. The size correction (after Kumagai and Oba) uses a static permittivity of 6.7 to 12.3 by axis.", "VASP then ran HSE06 on four of the defect's structures and on the perfect cell, with the atoms held. Those are the states that were stable in r²SCAN or might become so, with any other spin that lay lowest in PBEsol but that neither of the two could hold, and the hybrid hasn't tested any other charge. The valence-band top is the perfect cell's highest level, moved by r²SCAN's step from its k-point to the true top, and the gap of 3.0 eV is HSE06's by our DFT code. The 4f electrons of Er are held in the core, so any band edge, level or trapping that they would bring is left out.", "Where Mn has a partly filled d or f shell, its levels are less sure, since its structures and spins come from semilocal functionals, and a hybrid too can misplace such a shell.", "Only the nearest neighbours are listed, so longer bonds may be left out.", "The remaining notes are on the crystal's structure and ground state.", "Er is calculated as trivalent, with its 4f electrons held in the core, so their moment and levels are left out. Its PAW file is pslibrary's, regenerated with an added f projector that was set by agreement with VASP.", "The gap in r²SCAN+rVV10 is usually too narrow, but the 4f levels that are left out, above all Pr's and Tb's, can really lie inside a wide gap, and make the real one narrower still."], "caution": "Some of these results are doubtful; see the notes after them.", "structure": {"cell": {"a": 4.092, "b": 15.799, "c": 10.8}, "sites": [["Cs", "4c", 0, 0.2587, 0.25], ["Er", "4a", 0, 0, 0], ["Zn", "4c", 0, 0.5407, 0.25], ["Se", "4c", 0, 0.946, 0.25], ["Se", "8f", 0, 0.3817, 0.5564]], "relaxed_in": "r²SCAN+rVV10", "starting_structure": "a measured one from the Crystallography Open Database"}, "values": {"host_band_gap_eV": 3.05, "stable_charges": [0, -1], "transition_levels": [{"charges": "0/-1", "above_valence_band_eV": 3.05, "below_conduction_band_eV": 0.0}]}, "ground_state": {"method": "r²SCAN+rVV10", "program": "our DFT code", "energy_above_hull_meV_per_atom": 0, "magnetic_order_without_4f_moments": "none"}, "notes_on_the_results": {"notes": ["As the Fermi level rises through the gap, the defect's charge goes from 0 to −1. (0/−1) lies 3.05 eV above the valence-band top and 0.00 eV below the conduction-band bottom. No positive state was found to be stable in the gap (though the crossing (+1/0) lies only 0.16 eV inside the valence band).", "Counting from the valence-band top, the study from r²SCAN+rVV10's energies, in the same gap, has (+1/0) at 0.12 eV; (0/−1) at 2.78 eV.", "At a charge of 0, with five unpaired electrons and 97% of the atoms' spin on one Mn, it has 4 Se at 2.49 to 2.57 Å, where Zn had 4 Se at 2.42 to 2.54 Å. At a charge of −1, with four unpaired electrons and 94% of the atoms' spin on one Mn, it has 4 Se at 2.54 to 2.57 Å, where Zn had 4 Se at 2.42 to 2.54 Å.", "The level (0/−1) lies so near the conduction-band bottom that the charge −1 may not be stable. HSE06 often makes so wide a gap too narrow, by a few tenths of an eV or, in the widest, by over 2 eV, so levels may lie further from one edge or both than is given, and one just inside the true gap may be missed."]}, "run_times": {"this_property": ["Our DFT code, r²SCAN single point, 2 runs (12 atoms): 16 s (48 k-points) and 25 s (120 k-points) on 4 vCPUs (Intel Xeon).", "Our DFT code, r²SCAN single point with band energies (12 atoms, 48 k-points, bands at 49 k-points): 9 s on 16 vCPUs (AMD EPYC).", "Our DFT code, r²SCAN single point with band energies (12 atoms, 48 k-points, bands at 8 k-points): 17 s on 4 vCPUs (Intel Xeon).", "Our DFT code, HSE06 single point with band energies (12 atoms, 48 k-points, bands at 1 k-point): 5.4 min on 16 vCPUs (Intel Xeon).", "Our DFT code, r²SCAN single point with band energies (12 atoms, 81 k-points, bands at 4 k-points): 59 s on 4 vCPUs (Intel Xeon).", "Our DFT code, r²SCAN DFPT Γ-point phonons, permittivity and Born charges with their ground state (12 atoms, 81 k-points, 768-point k-mesh for the field's response in a reduced basis): 32 min on 16 vCPUs (Intel Xeon).", "pydefect, finite-size charge corrections, 44 runs: 1 to 4 s each on 4 vCPUs (AMD EPYC), summing to 1.8 min.", "Its runs, timed or not, include those on the perfect crystal, and the semilocal search for the defect's structures."]}}